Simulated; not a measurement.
{"formula": "La3CoInS7", "space_group": "P6_3", "property": "surface energy and band edges", "of": {"face": "(1 1 -2 1)", "terminations": ["S, with S at 0.57 Å, CoS (out of CoS2) at 0.79 Å and InS2 at 1.18 Å beneath it as cut", "S (out of CoS2), with S at 0.56 Å and La at 1.12 Å beneath it as cut"]}, "method": {"name": "r²SCAN on a slab", "program": "dft"}, "notes": ["Those differ slightly, which adds to the error of any difference between the runs, and can by itself fail a check.", "The cut isn't flat, but goes round some atoms.", "The cut breaks 9.1 La–S (2.87 to 3.13 Å), 2.1 Co–S (2.49 to 2.62 Å) and 0.7 In–S (2.46 Å) bonds per nm², for the two new faces together.", "The slab's two sides differ, so its energy and stress are their means, and any pair of numbers is in the order of the terminations.", "The slab is bare and stoichiometric. A learned potential (PET-OMat) chose its cut.", "The remaining notes are on the crystal's structure and ground state.", "r²SCAN can choose the wrong magnetic order, or give one to a crystal that really has none."], "caution": "Some of these results are doubtful; see the notes after them.", "structure": {"cell": {"a": 10.155, "c": 6.353}, "sites": [["La", "6c", 0.1515, 0.3736, 0], ["Co", "2a", 0, 0, 0.1869], ["In", "2b", "1/3", "2/3", 0.5713], ["S", "2b", "1/3", "2/3", 0.193], ["S", "6c", 0.0822, 0.5669, 0.7372], ["S", "6c", 0.0942, 0.2243, 0.4191]], "relaxed_in": "r²SCAN", "starting_structure": "a measured one from the Crystallography Open Database", "slab": {"atoms": 240, "thickness_A": 19.8, "surface_cell": {"a": 16.27, "b": 17.57, "gamma": 89.9}}}, "values": {"mean_surface_energy_J_per_m2": null, "ionisation_energy_eV": null, "electron_affinity_eV": null}, "ground_state": {"method": "r²SCAN", "program": "dft", "energy_above_hull_meV_per_atom": 29, "magnetic_order": "antiferromagnetic"}, "notes_on_the_results": {"notes": ["As cut, the slab has an electric field inside, from a polar cut or from charge that passes between its sides, and it wasn't relaxed. Another termination of this face needn't have one. Such a field tilts a slab's levels, and makes its energy depend on its thickness. So its figures are unreliable, and none is given as a value.", "The remaining notes are on the crystal's structure and ground state.", "In its magnetic order, a distortion shifts atoms by up to 0.02 Å, which is averaged out in the structure that is given.", "Without a U, the gap in r²SCAN of a compound with moments on an open d shell can be several times too narrow."], "on_the_method": {"known_error": "None applies, since it gives no value."}}, "run_times": {"this_property": ["The learned potential PET-OMat, first guess at the structure, which DFT may not use (48 atoms): 14 s on 4 vCPUs (AMD EPYC).", "The learned potential PET-OMat, screening and relaxations of candidate slabs, 6 runs: from 11 s (at most 96 atoms) to 8.2 min (at most 200 atoms, 5 faces) on 16 vCPUs, summing to 23 min.", "r²SCAN relaxation in a fixed cell, 3 runs (12 k-points, spin-polarised, cell with vacuum): from 3.6 min (48 atoms, 6 steps) to 14 min (96 atoms, 5 steps) on 16 vCPUs (AMD EPYC), summing to 22 min.", "r²SCAN relaxation in a fixed cell (96 atoms, 6 k-points, spin-polarised, cell with vacuum, 11 steps): 12 min on 32 vCPUs (AMD EPYC).", "r²SCAN single point, 8 runs (spin-polarised): from 77 s (48 atoms, 30 k-points) to 12 min (96 atoms, 15 k-points, cell with vacuum) on 16 vCPUs (AMD EPYC), summing to 35 min.", "r²SCAN single point, 9 runs (spin-polarised): from 6.3 min (48 atoms, 264 k-points) to 67 min (144 atoms, 24 k-points, cell with vacuum) on 32 vCPUs, summing to 3.1 h.", "r²SCAN relaxation in a fixed cell, with its SCF unconverged (96 atoms, 12 k-points, spin-polarised, cell with vacuum): 3.9 h on 16 vCPUs (AMD EPYC).", "r²SCAN relaxation in a fixed cell (96 atoms, 12 k-points, spin-polarised, cell with vacuum, 5 steps): 2.7 h on 32 vCPUs (AMD EPYC).", "r²SCAN single point (96 atoms, 15 k-points, spin-polarised, cell with vacuum): 4.5 h on 16 vCPUs (AMD EPYC).", "r²SCAN single point with band energies (96 atoms, 15 k-points, bands at 17 k-points, spin-polarised, cell with vacuum): 18 min on 16 vCPUs (AMD EPYC).", "HSE06 single point with band energies (48 atoms, 4 k-points, bands at 2 k-points, spin-polarised): 2.0 min on 32 vCPUs (AMD EPYC).", "r²SCAN single point with band energies, 3 runs (spin-polarised): from 39 s (48 atoms, 6 k-points, bands at 1 k-point) to 19 min (96 atoms, 15 k-points, bands at 14 k-points, cell with vacuum) on 16 vCPUs (AMD EPYC), summing to 21 min.", "r²SCAN single point, 2 runs (48 atoms, spin-polarised): 1.7 min (6 k-points, cell with vacuum) and 2.1 min (36 k-points) on 16 vCPUs (AMD EPYC).", "r²SCAN single point, 2 runs (240 atoms, 4 k-points, spin-polarised, cell with vacuum): 8.9 to 48 min each on 32 vCPUs.", "HSE06 single point (48 atoms, 6 k-points, spin-polarised, cell with vacuum): 10 min on 16 vCPUs (AMD EPYC).", "HSE06 single point, with its SCF unconverged (48 atoms, 6 k-points, spin-polarised, cell with vacuum): 16 min on 16 vCPUs (AMD EPYC).", "HSE06 single point, unfinished (48 atoms, 6 k-points, spin-polarised, cell with vacuum): 20 h on 16 vCPUs (AMD EPYC).", "r²SCAN single point, out of memory (240 atoms, 16 k-points, spin-polarised, cell with vacuum): 20 s on 16 vCPUs (AMD EPYC).", "Together these used 719 vCPU-hours.", "These runs were for 8 cuts of its faces together."]}}